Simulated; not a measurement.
{"material": "amorphous P₀.₆Ho₀.₄O₂.₁ on GaN", "family": "amorphous insulators on GaN and silicon carbide", "design": {"channel": "GaN", "host": "P", "guest": "Ho", "share": 0.4, "nitrogen": 0}, "what": "one periodic stack of amorphous P₀.₆Ho₀.₄O₂.₁ and GaN(0001), with two interfaces", "formula": "Ga120Ho14H18N120O85P22", "method": "Quenched from the melt with the learned potential PET-MAD, and partly relaxed in r²SCAN (our DFT code) with the channel's inner planes held. The barriers use this stack's line-up, HSE06 edges for the channel, and dielectric-dependent PBE0 edges for the vibrating glass. The channel is two mirrored halves, whose backs are capped with hydrogen and face each other across a gap.", "check_against_measurements": {"summary": "Barriers for holes were compared with 18 photoemission values from three groups, mostly of simple oxides on GaN. A change of insulator within one group's values was 0.63 eV off, against 1.03 eV for predicting no change, but among the metal oxides alone it was hardly better than predicting no change. Barriers for electrons failed the same check (1.6 eV off, no better than no change), and oxynitrides, the interface's own dipole and the other properties are unchecked.", "properties": {"barrier for holes": {"bar": "missed, with an error in a change of 0.63 eV, where 0.5 was allowed and predicting no change gives 1.03", "least_change_taken_as_resolved": "0.65 eV"}}, "failed": {"barrier for electrons": "an error in a change of 1.63 eV, against a bar of 0.50 and 1.60 for predicting no change"}}, "known_limit": "Against 12 measured cases on GaN and SiC, ten of this method's conduction edges were within about 0.8 eV, as often high as low. MgO's was about 3 eV too low, and that of an oxide of Al and Ti 1.5 eV too high. So a change in the barrier for electrons between insulators was no better than predicting none. Where our DFT code holds a lanthanide's 4f shell in the core, it uses pslibrary's PAW files with an added f projector. That projector was set by agreement with VASP, so a repeat in VASP isn't wholly independent.", "caveats": ["The learned potential treated Ho as Y. DFT has Ho with its 4f shell in the core, so the edges leave out any 4f levels.", "By our own rule, a cell is partly crystallised if its cations' strongest Bragg peak is over half a perfect crystal's. Glassy ones have 0.15 to 0.4 of it, and some lie between.", "The hybrid's gaps of these glasses can miss those of real films by about 2 eV either way. Silica's is 9.9 eV against a measured 8.9 (Afanas'ev and Stesmans, 2000), and MgO's barriers on GaN are 2.3 eV for holes and 0.1 for electrons, against a measured 1.2 and 2.8 (Supardan and colleagues, 2019)."], "quench_ps": 13.8, "partly_crystallised": false, "strongest_bragg_peak_of_the_cations": 0.245, "barriers_ev": {"electrons": 3.904, "holes": 1.504}, "r2scan_gap_at_one_k_point_ev": 2.133, "largest_force_left_ev_angstrom": 0.143, "structure_from_learned_potential": {"lattice_angstrom": [[9.567, 5.524, 0.0], [-9.567, 5.524, 0.0], [0.0, 0.0, 46.777]], "sites_fractional": [["Ga", 0.9965, 0.5126, 0.6013], ["Ga", 0.1626, 0.8355, 0.6017], ["Ga", 0.9929, 0.9885, 0.6005], ["Ga", 0.1688, 0.329, 0.5992], ["Ga", 0.3324, 0.6653, 0.5972], ["Ga", 0.3221, 0.1392, 0.6056], ["Ga", 0.5005, 0.493, 0.5975], ["Ga", 0.6672, 0.8275, 0.5982], ["Ga", 0.5013, 0.9924, 0.5979], ["Ga", 0.6627, 0.3305, 0.5967], ["Ga", 0.848, 0.663, 0.5979], ["Ga", 0.8391, 0.1686, 0.6], ["N", 0.1676, 0.6694, 0.5866], ["N", 0.3399, 0.9953, 0.5852], ["N", 0.164, 0.1573, 0.5886], ["N", 0.3345, 0.4978, 0.5862], ["N", 0.502, 0.828, 0.5839], ["N", 0.4903, 0.3209, 0.5859], ["N", 0.6736, 0.6615, 0.5872], ["N", 0.8316, 0.9995, 0.5862], ["N", 0.6693, 0.1641, 0.5875], ["N", 0.828, 0.4896, 0.5833], ["N", 0.0008, 0.834, 0.584], ["N", 0.0048, 0.3414, 0.5883], ["Ga", 0.1661, 0.6679, 0.5446], ["Ga", 0.3338, 0.0003, 0.5445], ["Ga", 0.1673, 0.1642, 0.5455], ["Ga", 0.3334, 0.4997, 0.5439], ["Ga", 0.5002, 0.8332, 0.5431], ["Ga", 0.4975, 0.3302, 0.5445], ["Ga", 0.6682, 0.6661, 0.5444], ["Ga", 0.8337, 0.0001, 0.5443], ["Ga", 0.667, 0.166, 0.5444], ["Ga", 0.8332, 0.4989, 0.5429], ["Ga", 0.0009, 0.8341, 0.5435], ["Ga", 0.0008, 0.3355, 0.5451], ["N", 0.0, 0.5, 0.5306], ["N", 0.1667, 0.8333, 0.5306], ["N", 0.0, 0.0, 0.5306], ["N", 0.1667, 0.3333, 0.5306], ["N", 0.3333, 0.6667, 0.5306], ["N", 0.3333, 0.1667, 0.5306], ["N", 0.5, 0.5, 0.5306], ["N", 0.6667, 0.8333, 0.5306], ["N", 0.5, 0.0, 0.5306], ["N", 0.6667, 0.3333, 0.5306], ["N", 0.8333, 0.6667, 0.5306], ["N", 0.8333, 0.1667, 0.5306], ["Ga", 0.0, 0.5, 0.4888], ["Ga", 0.1667, 0.8333, 0.4888], ["Ga", 0.0, 0.0, 0.4888], ["Ga", 0.1667, 0.3333, 0.4888], ["Ga", 0.3333, 0.6667, 0.4888], ["Ga", 0.3333, 0.1667, 0.4888], ["Ga", 0.5, 0.5, 0.4888], ["Ga", 0.6667, 0.8333, 0.4888], ["Ga", 0.5, 0.0, 0.4888], ["Ga", 0.6667, 0.3333, 0.4888], ["Ga", 0.8333, 0.6667, 0.4888], ["Ga", 0.8333, 0.1667, 0.4888], ["N", 0.1667, 0.6667, 0.4751], ["N", 0.3333, 1.0, 0.4751], ["N", 0.1667, 0.1667, 0.4751], ["N", 0.3333, 0.5, 0.4751], ["N", 0.5, 0.8333, 0.4751], ["N", 0.5, 0.3333, 0.4751], ["N", 0.6667, 0.6667, 0.4751], ["N", 0.8333, 1.0, 0.4751], ["N", 0.6667, 0.1667, 0.4751], ["N", 0.8333, 0.5, 0.4751], ["N", 0.0, 0.8333, 0.4751], ["N", 1.0, 0.3333, 0.4751], ["Ga", 0.1667, 0.6667, 0.4332], ["Ga", 0.3333, 1.0, 0.4332], ["Ga", 0.1667, 0.1667, 0.4332], ["Ga", 0.3333, 0.5, 0.4332], ["Ga", 0.5, 0.8333, 0.4332], ["Ga", 0.5, 0.3333, 0.4332], ["Ga", 0.6667, 0.6667, 0.4332], ["Ga", 0.8333, 1.0, 0.4332], ["Ga", 0.6667, 0.1667, 0.4332], ["Ga", 0.8333, 0.5, 0.4332], ["Ga", 0.0, 0.8333, 0.4332], ["Ga", 1.0, 0.3333, 0.4332], ["N", 0.0, 0.5, 0.4196], ["N", 0.1667, 0.8333, 0.4196], ["N", 0.0, 0.0, 0.4196], ["N", 0.1667, 0.3333, 0.4196], ["N", 0.3333, 0.6667, 0.4196], ["N", 0.3333, 0.1667, 0.4196], ["N", 0.5, 0.5, 0.4196], ["N", 0.6667, 0.8333, 0.4196], ["N", 0.5, 0.0, 0.4196], ["N", 0.6667, 0.3333, 0.4196], ["N", 0.8333, 0.6667, 0.4196], ["N", 0.8333, 0.1667, 0.4196], ["Ga", 0.0, 0.5, 0.3777], ["Ga", 0.1667, 0.8333, 0.3777], ["Ga", 0.0, 0.0, 0.3777], ["Ga", 0.1667, 0.3333, 0.3777], ["Ga", 0.3333, 0.6667, 0.3777], ["Ga", 0.3333, 0.1667, 0.3777], ["Ga", 0.5, 0.5, 0.3777], ["Ga", 0.6667, 0.8333, 0.3777], ["Ga", 0.5, 0.0, 0.3777], ["Ga", 0.6667, 0.3333, 0.3777], ["Ga", 0.8333, 0.6667, 0.3777], ["Ga", 0.8333, 0.1667, 0.3777], ["N", 0.1667, 0.6667, 0.364], ["N", 0.3333, 1.0, 0.364], ["N", 0.1667, 0.1667, 0.364], ["N", 0.3333, 0.5, 0.364], ["N", 0.5, 0.8333, 0.364], ["N", 0.5, 0.3333, 0.364], ["N", 0.6667, 0.6667, 0.364], ["N", 0.8333, 1.0, 0.364], ["N", 0.6667, 0.1667, 0.364], ["N", 0.8333, 0.5, 0.364], ["N", 0.0, 0.8333, 0.364], ["N", 1.0, 0.3333, 0.364], ["H", 0.3333, 1.0, 0.3422], ["H", 0.1667, 0.1667, 0.3422], ["H", 0.3333, 0.5, 0.3422], ["H", 0.5, 0.8333, 0.3422], ["H", 0.6667, 0.6667, 0.3422], ["H", 0.6667, 0.1667, 0.3422], ["H", 0.8333, 0.5, 0.3422], ["H", 0.0, 0.8333, 0.3422], ["H", 1.0, 0.3333, 0.3422], ["Ga", 0.0037, 0.5105, 0.9988], ["Ga", 0.1743, 0.8373, 0.0022], ["Ga", 0.002, 0.9949, 0.9991], ["Ga", 0.1695, 0.3372, 0.001], ["Ga", 0.3357, 0.6686, 0.0049], ["Ga", 0.3357, 0.1748, 0.9963], ["Ga", 0.4996, 0.5014, 0.0012], ["Ga", 0.6674, 0.8315, 0.0027], ["Ga", 0.505, 0.0002, 0.0023], ["Ga", 0.666, 0.3309, 0.9977], ["Ga", 0.8339, 0.6684, 0.9998], ["Ga", 0.8303, 0.1617, 0.9986], ["N", 0.1683, 0.6679, 0.0156], ["N", 0.3398, 0.0091, 0.0129], ["N", 0.1658, 0.1662, 0.012], ["N", 0.3336, 0.4995, 0.0163], ["N", 0.5022, 0.8346, 0.016], ["N", 0.5009, 0.3353, 0.013], ["N", 0.6674, 0.6656, 0.0143], ["N", 0.8388, 0.0001, 0.0136], ["N", 0.6707, 0.1675, 0.0143], ["N", 0.8321, 0.5001, 0.0122], ["N", 0.0034, 0.8313, 0.0141], ["N", 0.9978, 0.3356, 0.0106], ["Ga", 0.166, 0.6663, 0.0565], ["Ga", 0.3347, 0.0024, 0.0552], ["Ga", 0.1672, 0.1662, 0.0546], ["Ga", 0.3337, 0.4994, 0.0568], ["Ga", 0.5006, 0.834, 0.0569], ["Ga", 0.5001, 0.3329, 0.0547], ["Ga", 0.6667, 0.6659, 0.0559], ["Ga", 0.835, 0.0009, 0.0554], ["Ga", 0.6679, 0.1676, 0.0555], ["Ga", 0.8325, 0.4995, 0.0546], ["Ga", 1.0, 0.8329, 0.0557], ["Ga", 0.9992, 0.3337, 0.0545], ["N", 0.0, 0.5, 0.0692], ["N", 0.1667, 0.8333, 0.0692], ["N", 0.0, 0.0, 0.0692], ["N", 0.1667, 0.3333, 0.0692], ["N", 0.3333, 0.6667, 0.0692], ["N", 0.3333, 0.1667, 0.0692], ["N", 0.5, 0.5, 0.0692], ["N", 0.6667, 0.8333, 0.0692], ["N", 0.5, 0.0, 0.0692], ["N", 0.6667, 0.3333, 0.0692], ["N", 0.8333, 0.6667, 0.0692], ["N", 0.8333, 0.1667, 0.0692], ["Ga", 0.0, 0.5, 0.111], ["Ga", 0.1667, 0.8333, 0.111], ["Ga", 0.0, 0.0, 0.111], ["Ga", 0.1667, 0.3333, 0.111], ["Ga", 0.3333, 0.6667, 0.111], ["Ga", 0.3333, 0.1667, 0.111], ["Ga", 0.5, 0.5, 0.111], ["Ga", 0.6667, 0.8333, 0.111], ["Ga", 0.5, 0.0, 0.111], ["Ga", 0.6667, 0.3333, 0.111], ["Ga", 0.8333, 0.6667, 0.111], ["Ga", 0.8333, 0.1667, 0.111], ["N", 0.1667, 0.6667, 0.1247], ["N", 0.3333, 1.0, 0.1247], ["N", 0.1667, 0.1667, 0.1247], ["N", 0.3333, 0.5, 0.1247], ["N", 0.5, 0.8333, 0.1247], ["N", 0.5, 0.3333, 0.1247], ["N", 0.6667, 0.6667, 0.1247], ["N", 0.8333, 1.0, 0.1247], ["N", 0.6667, 0.1667, 0.1247], ["N", 0.8333, 0.5, 0.1247], ["N", 0.0, 0.8333, 0.1247], ["N", 1.0, 0.3333, 0.1247], ["Ga", 0.1667, 0.6667, 0.1666], ["Ga", 0.3333, 1.0, 0.1666], ["Ga", 0.1667, 0.1667, 0.1666], ["Ga", 0.3333, 0.5, 0.1666], ["Ga", 0.5, 0.8333, 0.1666], ["Ga", 0.5, 0.3333, 0.1666], ["Ga", 0.6667, 0.6667, 0.1666], ["Ga", 0.8333, 1.0, 0.1666], ["Ga", 0.6667, 0.1667, 0.1666], ["Ga", 0.8333, 0.5, 0.1666], ["Ga", 0.0, 0.8333, 0.1666], ["Ga", 1.0, 0.3333, 0.1666], ["N", 0.0, 0.5, 0.1803], ["N", 0.1667, 0.8333, 0.1803], ["N", 0.0, 0.0, 0.1803], ["N", 0.1667, 0.3333, 0.1803], ["N", 0.3333, 0.6667, 0.1803], ["N", 0.3333, 0.1667, 0.1803], ["N", 0.5, 0.5, 0.1803], ["N", 0.6667, 0.8333, 0.1803], ["N", 0.5, 0.0, 0.1803], ["N", 0.6667, 0.3333, 0.1803], ["N", 0.8333, 0.6667, 0.1803], ["N", 0.8333, 0.1667, 0.1803], ["Ga", 0.0, 0.5, 0.2221], ["Ga", 0.1667, 0.8333, 0.2221], ["Ga", 0.0, 0.0, 0.2221], ["Ga", 0.1667, 0.3333, 0.2221], ["Ga", 0.3333, 0.6667, 0.2221], ["Ga", 0.3333, 0.1667, 0.2221], ["Ga", 0.5, 0.5, 0.2221], ["Ga", 0.6667, 0.8333, 0.2221], ["Ga", 0.5, 0.0, 0.2221], ["Ga", 0.6667, 0.3333, 0.2221], ["Ga", 0.8333, 0.6667, 0.2221], ["Ga", 0.8333, 0.1667, 0.2221], ["N", 0.1667, 0.6667, 0.2358], ["N", 0.3333, 1.0, 0.2358], ["N", 0.1667, 0.1667, 0.2358], ["N", 0.3333, 0.5, 0.2358], ["N", 0.5, 0.8333, 0.2358], ["N", 0.5, 0.3333, 0.2358], ["N", 0.6667, 0.6667, 0.2358], ["N", 0.8333, 1.0, 0.2358], ["N", 0.6667, 0.1667, 0.2358], ["N", 0.8333, 0.5, 0.2358], ["N", 0.0, 0.8333, 0.2358], ["N", 1.0, 0.3333, 0.2358], ["H", 0.3333, 1.0, 0.2576], ["H", 0.1667, 0.1667, 0.2576], ["H", 0.3333, 0.5, 0.2576], ["H", 0.5, 0.8333, 0.2576], ["H", 0.6667, 0.6667, 0.2576], ["H", 0.6667, 0.1667, 0.2576], ["H", 0.8333, 0.5, 0.2576], ["H", 0.0, 0.8333, 0.2576], ["H", 1.0, 0.3333, 0.2576], ["P", 0.9104, 0.2683, 0.6645], ["O", 0.8693, 0.2915, 0.8996], ["O", 0.6937, 0.5085, 0.8921], ["O", 0.5241, 0.1032, 0.6943], ["P", 0.4809, 0.8122, 0.6478], ["O", 0.8484, 0.0683, 0.7526], ["O", 0.3341, 0.0722, 0.782], ["O", 0.8171, 0.7468, 0.7944], ["O", 0.9085, 0.8865, 0.8399], ["O", 0.6353, 0.9466, 0.9182], ["O", 0.5306, 0.9831, 0.9621], ["Ho", 0.526, 0.586, 0.6813], ["O", 0.9706, 0.4922, 0.8559], ["O", 0.4278, 0.5845, 0.7247], ["P", 0.5818, 0.5451, 0.8829], ["O", 0.2773, 0.7021, 0.8029], ["Ho", 0.8732, 0.5691, 0.6676], ["O", 0.1692, 0.1369, 0.6754], ["P", 0.1829, 0.2762, 0.6691], ["O", 0.2766, 0.0972, 0.8984], ["O", 0.1012, 0.5132, 0.7209], ["O", 0.589, 0.2278, 0.7848], ["O", 0.6709, 0.1451, 0.8501], ["Ho", 0.8668, 0.6889, 0.7497], ["O", 0.5664, 0.8824, 0.8606], ["Ho", 0.4019, 0.7462, 0.897], ["O", 0.7909, 0.9144, 0.6825], ["O", 0.1137, 0.705, 0.6894], ["O", 0.5119, 0.9728, 0.8137], ["O", 0.6442, 0.2923, 0.9605], ["P", 0.7329, 0.3695, 0.7949], ["O", 0.5704, 0.4028, 0.6813], ["Ho", 0.4856, 0.1364, 0.937], ["O", 0.8281, 0.3091, 0.7924], ["O", 0.5235, 0.196, 0.8891], ["P", 0.1046, 0.489, 0.8551], ["O", 0.5951, 0.7826, 0.6358], ["O", 0.4922, 0.8032, 0.6802], ["O", 0.6557, 0.8428, 0.9637], ["P", 0.4558, 0.0768, 0.7234], ["O", 0.2001, 0.9602, 0.6317], ["O", 0.9703, 0.6464, 0.6261], ["O", 0.6786, 0.3849, 0.6366], ["P", 0.9408, 0.872, 0.8094], ["O", 0.1349, 0.4626, 0.8233], ["O", 0.6252, 0.6045, 0.8519], ["P", 0.6208, 0.0005, 0.8381], ["O", 0.0227, 0.5833, 0.9615], ["O", 0.2352, 0.6163, 0.8659], ["O", 0.1993, 0.3208, 0.6381], ["P", 0.5375, 0.357, 0.6503], ["O", 0.4414, 0.3404, 0.7821], ["Ho", 0.2713, 0.2763, 0.9177], ["O", 0.87, 0.8554, 0.9157], ["O", 0.3957, 0.563, 0.8178], ["P", 0.1212, 0.7144, 0.9438], ["O", 0.9686, 0.83, 0.6804], ["P", 0.5687, 0.684, 0.7399], ["O", 0.385, 0.9463, 0.8995], ["Ho", 0.1957, 0.9467, 0.6781], ["O", 0.8915, 0.0984, 0.8758], ["O", 0.5451, 0.0368, 0.7428], ["O", 0.744, 0.6822, 0.6606], ["O", 0.3402, 0.6528, 0.9655], ["P", 0.341, 0.5256, 0.9528], ["O", 0.6745, 0.6602, 0.7215], ["P", 0.4459, 0.2138, 0.7729], ["O", 0.0434, 0.2722, 0.6801], ["O", 0.4986, 0.4665, 0.6377], ["O", 0.974, 0.0136, 0.7917], ["O", 0.8693, 0.1654, 0.6394], ["P", 0.2713, 0.5619, 0.8042], ["O", 0.5704, 0.6425, 0.7702], ["Ho", 0.6938, 0.0757, 0.7808], ["O", 0.7521, 0.4846, 0.7744], ["O", 0.2126, 0.3821, 0.9623], ["O", 0.6991, 0.406, 0.8242], ["O", 0.2345, 0.4878, 0.7756], ["O", 0.9002, 0.9091, 0.6354], ["O", 0.7372, 0.9965, 0.8205], ["O", 0.0688, 0.8562, 0.8059], ["Ho", 0.5835, 0.5435, 0.8082], ["O", 0.2953, 0.3934, 0.6876], ["Ho", 0.2066, 0.4043, 0.7345], ["O", 0.5049, 0.9556, 0.638], ["Ho", 0.7435, 0.3512, 0.8714], ["O", 0.1061, 0.1805, 0.7499], ["O", 0.6024, 0.8344, 0.7377], ["P", 0.6603, 0.9709, 0.9498], ["O", 0.2176, 0.8367, 0.9639], ["P", 0.9745, 0.0452, 0.7577], ["O", 0.4723, 0.519, 0.9622], ["O", 0.1978, 0.6895, 0.9207], ["Ho", 0.2817, 0.8978, 0.8121], ["Ho", 0.7694, 0.8727, 0.8759], ["O", 0.421, 0.2105, 0.6426], ["O", 0.8234, 0.7051, 0.9612], ["P", 0.057, 0.6229, 0.7179], ["P", 0.9273, 0.8245, 0.9418], ["O", 0.7927, 0.1061, 0.9596], ["O", 0.9492, 0.4136, 0.6537], ["O", 0.0799, 0.7127, 0.7443], ["O", 0.9561, 0.9159, 0.7427], ["O", 0.5858, 0.6748, 0.8975], ["O", 0.0574, 0.2285, 0.9149], ["O", 0.0131, 0.958, 0.9601], ["O", 0.3387, 0.6913, 0.6374], ["O", 0.337, 0.1867, 0.9569], ["O", 0.3294, 0.5262, 0.9207], ["O", 0.3399, 0.0233, 0.8514], ["P", 0.9648, 0.2353, 0.8918], ["P", 0.3778, 0.0625, 0.8823], ["O", 0.8918, 0.549, 0.7139], ["O", 0.4373, 0.4143, 0.8857], ["O", 0.3012, 0.9766, 0.7209], ["O", 0.0271, 0.7702, 0.9294], ["P", 0.8516, 0.8423, 0.665], ["Ho", 0.665, 0.9964, 0.704], ["O", 0.8049, 0.2132, 0.6882], ["O", 0.0844, 0.3521, 0.8702], ["O", 0.4683, 0.2154, 0.7391]]}, "structure_after_r2scan": {"lattice_angstrom": [[9.567, 5.524, 0.0], [-9.567, 5.524, 0.0], [0.0, 0.0, 46.777]], "sites_fractional": [["Ga", 0.9939, 0.5131, 0.6017], ["Ga", 0.1575, 0.8343, 0.6026], ["Ga", 0.9903, 0.989, 0.6006], ["Ga", 0.1662, 0.3302, 0.5992], ["Ga", 0.3295, 0.6665, 0.5975], ["Ga", 0.3185, 0.1386, 0.606], ["Ga", 0.4979, 0.4937, 0.5975], ["Ga", 0.6647, 0.8275, 0.5991], ["Ga", 0.4999, 0.9937, 0.5983], ["Ga", 0.6606, 0.332, 0.5971], ["Ga", 0.8455, 0.6642, 0.5982], ["Ga", 0.8371, 0.1696, 0.6001], ["N", 0.1644, 0.6696, 0.5867], ["N", 0.3373, 0.9951, 0.5857], ["N", 0.162, 0.1585, 0.5887], ["N", 0.3323, 0.4992, 0.5863], ["N", 0.5003, 0.8289, 0.5842], ["N", 0.4889, 0.3221, 0.5858], ["N", 0.6713, 0.6625, 0.5873], ["N", 0.8286, 0.9999, 0.5862], ["N", 0.6675, 0.1656, 0.5876], ["N", 0.8264, 0.4909, 0.5836], ["N", 0.9985, 0.8348, 0.5841], ["N", 0.0024, 0.3418, 0.5881], ["Ga", 0.1656, 0.668, 0.5448], ["Ga", 0.3336, 0.0002, 0.5449], ["Ga", 0.1671, 0.1643, 0.5457], ["Ga", 0.3331, 0.5001, 0.5441], ["Ga", 0.5002, 0.8334, 0.5434], ["Ga", 0.4974, 0.3304, 0.5446], ["Ga", 0.6681, 0.6665, 0.5446], ["Ga", 0.8331, 0.0, 0.5445], ["Ga", 0.6667, 0.1663, 0.5446], ["Ga", 0.8331, 0.4991, 0.5431], ["Ga", 0.0008, 0.8342, 0.5436], ["Ga", 0.0004, 0.3356, 0.5452], ["N", 0.0, 0.5, 0.5306], ["N", 0.1667, 0.8333, 0.5306], ["N", 0.0, 0.0, 0.5306], ["N", 0.1667, 0.3333, 0.5306], ["N", 0.3333, 0.6667, 0.5306], ["N", 0.3333, 0.1667, 0.5306], ["N", 0.5, 0.5, 0.5306], ["N", 0.6667, 0.8333, 0.5306], ["N", 0.5, 0.0, 0.5306], ["N", 0.6667, 0.3333, 0.5306], ["N", 0.8333, 0.6667, 0.5306], ["N", 0.8333, 0.1667, 0.5306], ["Ga", 0.0, 0.5, 0.4888], ["Ga", 0.1667, 0.8333, 0.4888], ["Ga", 0.0, 0.0, 0.4888], ["Ga", 0.1667, 0.3333, 0.4888], ["Ga", 0.3333, 0.6667, 0.4888], ["Ga", 0.3333, 0.1667, 0.4888], ["Ga", 0.5, 0.5, 0.4888], ["Ga", 0.6667, 0.8333, 0.4888], ["Ga", 0.5, 0.0, 0.4888], ["Ga", 0.6667, 0.3333, 0.4888], ["Ga", 0.8333, 0.6667, 0.4888], ["Ga", 0.8333, 0.1667, 0.4888], ["N", 0.1667, 0.6667, 0.4751], ["N", 0.3333, 1.0, 0.4751], ["N", 0.1667, 0.1667, 0.4751], ["N", 0.3333, 0.5, 0.4751], ["N", 0.5, 0.8333, 0.4751], ["N", 0.5, 0.3333, 0.4751], ["N", 0.6667, 0.6667, 0.4751], ["N", 0.8333, 1.0, 0.4751], ["N", 0.6667, 0.1667, 0.4751], ["N", 0.8333, 0.5, 0.4751], ["N", 0.0, 0.8333, 0.4751], ["N", 1.0, 0.3333, 0.4751], ["Ga", 0.1667, 0.6667, 0.4332], ["Ga", 0.3333, 1.0, 0.4332], ["Ga", 0.1667, 0.1667, 0.4332], ["Ga", 0.3333, 0.5, 0.4332], ["Ga", 0.5, 0.8333, 0.4332], ["Ga", 0.5, 0.3333, 0.4332], ["Ga", 0.6667, 0.6667, 0.4332], ["Ga", 0.8333, 1.0, 0.4332], ["Ga", 0.6667, 0.1667, 0.4332], ["Ga", 0.8333, 0.5, 0.4332], ["Ga", 0.0, 0.8333, 0.4332], ["Ga", 1.0, 0.3333, 0.4332], ["N", 0.0, 0.5, 0.4196], ["N", 0.1667, 0.8333, 0.4196], ["N", 0.0, 0.0, 0.4196], ["N", 0.1667, 0.3333, 0.4196], ["N", 0.3333, 0.6667, 0.4196], ["N", 0.3333, 0.1667, 0.4196], ["N", 0.5, 0.5, 0.4196], ["N", 0.6667, 0.8333, 0.4196], ["N", 0.5, 0.0, 0.4196], ["N", 0.6667, 0.3333, 0.4196], ["N", 0.8333, 0.6667, 0.4196], ["N", 0.8333, 0.1667, 0.4196], ["Ga", 0.0, 0.5, 0.3777], ["Ga", 0.1667, 0.8333, 0.3777], ["Ga", 0.0, 0.0, 0.3777], ["Ga", 0.1667, 0.3333, 0.3777], ["Ga", 0.3333, 0.6667, 0.3777], ["Ga", 0.3333, 0.1667, 0.3777], ["Ga", 0.5, 0.5, 0.3777], ["Ga", 0.6667, 0.8333, 0.3777], ["Ga", 0.5, 0.0, 0.3777], ["Ga", 0.6667, 0.3333, 0.3777], ["Ga", 0.8333, 0.6667, 0.3777], ["Ga", 0.8333, 0.1667, 0.3777], ["N", 0.1667, 0.6667, 0.364], ["N", 0.3333, 1.0, 0.364], ["N", 0.1667, 0.1667, 0.364], ["N", 0.3333, 0.5, 0.364], ["N", 0.5, 0.8333, 0.364], ["N", 0.5, 0.3333, 0.364], ["N", 0.6667, 0.6667, 0.364], ["N", 0.8333, 1.0, 0.364], ["N", 0.6667, 0.1667, 0.364], ["N", 0.8333, 0.5, 0.364], ["N", 0.0, 0.8333, 0.364], ["N", 1.0, 0.3333, 0.364], ["H", 0.3333, 1.0, 0.3422], ["H", 0.1667, 0.1667, 0.3422], ["H", 0.3333, 0.5, 0.3422], ["H", 0.5, 0.8333, 0.3422], ["H", 0.6667, 0.6667, 0.3422], ["H", 0.6667, 0.1667, 0.3422], ["H", 0.8333, 0.5, 0.3422], ["H", 0.0, 0.8333, 0.3422], ["H", 1.0, 0.3333, 0.3422], ["Ga", 0.0032, 0.5117, 0.9985], ["Ga", 0.1742, 0.8379, 0.0021], ["Ga", 0.0015, 0.9952, 0.9988], ["Ga", 0.1692, 0.3376, 0.0008], ["Ga", 0.3355, 0.669, 0.0048], ["Ga", 0.3353, 0.1763, 0.9961], ["Ga", 0.4996, 0.5025, 0.0009], ["Ga", 0.6673, 0.8327, 0.0023], ["Ga", 0.5046, 0.0009, 0.0019], ["Ga", 0.6651, 0.331, 0.9975], ["Ga", 0.8337, 0.6692, 0.9996], ["Ga", 0.8295, 0.1622, 0.9982], ["N", 0.1682, 0.6687, 0.0154], ["N", 0.3398, 0.0099, 0.0127], ["N", 0.1651, 0.1667, 0.0119], ["N", 0.3335, 0.5, 0.0162], ["N", 0.5021, 0.8355, 0.0158], ["N", 0.5005, 0.3366, 0.013], ["N", 0.6673, 0.6668, 0.0142], ["N", 0.8387, 0.001, 0.0134], ["N", 0.6704, 0.1677, 0.0142], ["N", 0.8319, 0.5009, 0.0121], ["N", 0.0034, 0.8322, 0.014], ["N", 0.9975, 0.3364, 0.0103], ["Ga", 0.1659, 0.6664, 0.0564], ["Ga", 0.3349, 0.0027, 0.055], ["Ga", 0.1669, 0.1662, 0.0545], ["Ga", 0.3337, 0.4994, 0.0567], ["Ga", 0.5006, 0.8342, 0.0568], ["Ga", 0.5, 0.3332, 0.0546], ["Ga", 0.6665, 0.6661, 0.0557], ["Ga", 0.835, 0.001, 0.0552], ["Ga", 0.6678, 0.1676, 0.0553], ["Ga", 0.8324, 0.4996, 0.0544], ["Ga", 0.9999, 0.8331, 0.0555], ["Ga", 0.999, 0.3338, 0.0542], ["N", 0.0, 0.5, 0.0692], ["N", 0.1667, 0.8333, 0.0692], ["N", 0.0, 0.0, 0.0692], ["N", 0.1667, 0.3333, 0.0692], ["N", 0.3333, 0.6667, 0.0692], ["N", 0.3333, 0.1667, 0.0692], ["N", 0.5, 0.5, 0.0692], ["N", 0.6667, 0.8333, 0.0692], ["N", 0.5, 0.0, 0.0692], ["N", 0.6667, 0.3333, 0.0692], ["N", 0.8333, 0.6667, 0.0692], ["N", 0.8333, 0.1667, 0.0692], ["Ga", 0.0, 0.5, 0.111], ["Ga", 0.1667, 0.8333, 0.111], ["Ga", 0.0, 0.0, 0.111], ["Ga", 0.1667, 0.3333, 0.111], ["Ga", 0.3333, 0.6667, 0.111], ["Ga", 0.3333, 0.1667, 0.111], ["Ga", 0.5, 0.5, 0.111], ["Ga", 0.6667, 0.8333, 0.111], ["Ga", 0.5, 0.0, 0.111], ["Ga", 0.6667, 0.3333, 0.111], ["Ga", 0.8333, 0.6667, 0.111], ["Ga", 0.8333, 0.1667, 0.111], ["N", 0.1667, 0.6667, 0.1247], ["N", 0.3333, 1.0, 0.1247], ["N", 0.1667, 0.1667, 0.1247], ["N", 0.3333, 0.5, 0.1247], ["N", 0.5, 0.8333, 0.1247], ["N", 0.5, 0.3333, 0.1247], ["N", 0.6667, 0.6667, 0.1247], ["N", 0.8333, 1.0, 0.1247], ["N", 0.6667, 0.1667, 0.1247], ["N", 0.8333, 0.5, 0.1247], ["N", 0.0, 0.8333, 0.1247], ["N", 1.0, 0.3333, 0.1247], ["Ga", 0.1667, 0.6667, 0.1666], ["Ga", 0.3333, 1.0, 0.1666], ["Ga", 0.1667, 0.1667, 0.1666], ["Ga", 0.3333, 0.5, 0.1666], ["Ga", 0.5, 0.8333, 0.1666], ["Ga", 0.5, 0.3333, 0.1666], ["Ga", 0.6667, 0.6667, 0.1666], ["Ga", 0.8333, 1.0, 0.1666], ["Ga", 0.6667, 0.1667, 0.1666], ["Ga", 0.8333, 0.5, 0.1666], ["Ga", 0.0, 0.8333, 0.1666], ["Ga", 1.0, 0.3333, 0.1666], ["N", 0.0, 0.5, 0.1803], ["N", 0.1667, 0.8333, 0.1803], ["N", 0.0, 0.0, 0.1803], ["N", 0.1667, 0.3333, 0.1803], ["N", 0.3333, 0.6667, 0.1803], ["N", 0.3333, 0.1667, 0.1803], ["N", 0.5, 0.5, 0.1803], ["N", 0.6667, 0.8333, 0.1803], ["N", 0.5, 0.0, 0.1803], ["N", 0.6667, 0.3333, 0.1803], ["N", 0.8333, 0.6667, 0.1803], ["N", 0.8333, 0.1667, 0.1803], ["Ga", 0.0, 0.5, 0.2221], ["Ga", 0.1667, 0.8333, 0.2221], ["Ga", 0.0, 0.0, 0.2221], ["Ga", 0.1667, 0.3333, 0.2221], ["Ga", 0.3333, 0.6667, 0.2221], ["Ga", 0.3333, 0.1667, 0.2221], ["Ga", 0.5, 0.5, 0.2221], ["Ga", 0.6667, 0.8333, 0.2221], ["Ga", 0.5, 0.0, 0.2221], ["Ga", 0.6667, 0.3333, 0.2221], ["Ga", 0.8333, 0.6667, 0.2221], ["Ga", 0.8333, 0.1667, 0.2221], ["N", 0.1667, 0.6667, 0.2358], ["N", 0.3333, 1.0, 0.2358], ["N", 0.1667, 0.1667, 0.2358], ["N", 0.3333, 0.5, 0.2358], ["N", 0.5, 0.8333, 0.2358], ["N", 0.5, 0.3333, 0.2358], ["N", 0.6667, 0.6667, 0.2358], ["N", 0.8333, 1.0, 0.2358], ["N", 0.6667, 0.1667, 0.2358], ["N", 0.8333, 0.5, 0.2358], ["N", 0.0, 0.8333, 0.2358], ["N", 1.0, 0.3333, 0.2358], ["H", 0.3333, 1.0, 0.2576], ["H", 0.1667, 0.1667, 0.2576], ["H", 0.3333, 0.5, 0.2576], ["H", 0.5, 0.8333, 0.2576], ["H", 0.6667, 0.6667, 0.2576], ["H", 0.6667, 0.1667, 0.2576], ["H", 0.8333, 0.5, 0.2576], ["H", 0.0, 0.8333, 0.2576], ["H", 1.0, 0.3333, 0.2576], ["P", 0.9004, 0.2691, 0.6647], ["O", 0.8709, 0.3008, 0.8996], ["O", 0.6873, 0.5117, 0.891], ["O", 0.5207, 0.1068, 0.6953], ["P", 0.4734, 0.8134, 0.6482], ["O", 0.832, 0.0756, 0.7518], ["O", 0.3332, 0.0886, 0.7823], ["O", 0.8216, 0.7598, 0.7952], ["O", 0.8975, 0.9013, 0.8402], ["O", 0.6315, 0.9457, 0.9178], ["O", 0.5268, 0.9845, 0.9616], ["Ho", 0.5162, 0.5881, 0.6799], ["O", 0.9693, 0.4926, 0.8545], ["O", 0.4232, 0.5811, 0.7253], ["P", 0.5758, 0.5488, 0.8821], ["O", 0.2641, 0.7132, 0.8043], ["Ho", 0.8656, 0.5729, 0.6677], ["O", 0.1605, 0.1435, 0.6746], ["P", 0.1741, 0.2834, 0.6692], ["O", 0.279, 0.1039, 0.8992], ["O", 0.09, 0.5253, 0.7219], ["O", 0.5885, 0.2427, 0.7842], ["O", 0.6676, 0.1524, 0.8503], ["Ho", 0.846, 0.6977, 0.7493], ["O", 0.5658, 0.8892, 0.8601], ["Ho", 0.3976, 0.7478, 0.8966], ["O", 0.7766, 0.9182, 0.6809], ["O", 0.0981, 0.712, 0.6898], ["O", 0.506, 0.9823, 0.814], ["O", 0.6394, 0.2904, 0.9606], ["P", 0.7317, 0.3825, 0.7957], ["O", 0.5616, 0.4059, 0.6813], ["Ho", 0.4795, 0.1367, 0.9372], ["O", 0.8255, 0.3207, 0.7932], ["O", 0.5251, 0.1998, 0.8901], ["P", 0.1036, 0.4896, 0.8545], ["O", 0.5804, 0.7732, 0.6362], ["O", 0.4834, 0.8045, 0.6806], ["O", 0.6514, 0.8433, 0.9636], ["P", 0.4476, 0.0833, 0.7237], ["O", 0.1928, 0.9618, 0.6321], ["O", 0.9684, 0.6505, 0.6266], ["O", 0.6735, 0.3902, 0.6367], ["P", 0.9379, 0.8903, 0.8102], ["O", 0.144, 0.4684, 0.8231], ["O", 0.6193, 0.6119, 0.8514], ["P", 0.6173, 0.0086, 0.8378], ["O", 0.0215, 0.5861, 0.9613], ["O", 0.2324, 0.6146, 0.8666], ["O", 0.189, 0.3298, 0.6383], ["P", 0.5312, 0.3591, 0.6504], ["O", 0.4429, 0.3571, 0.7815], ["Ho", 0.2713, 0.2828, 0.9173], ["O", 0.8623, 0.852, 0.9157], ["O", 0.4063, 0.5912, 0.8133], ["P", 0.1189, 0.7168, 0.9435], ["O", 0.9568, 0.8379, 0.6809], ["P", 0.5672, 0.6886, 0.7379], ["O", 0.3831, 0.949, 0.899], ["Ho", 0.1809, 0.9511, 0.6786], ["O", 0.8836, 0.0997, 0.8774], ["O", 0.5299, 0.0381, 0.7439], ["O", 0.7361, 0.6833, 0.6601], ["O", 0.3371, 0.6532, 0.9656], ["P", 0.3402, 0.5278, 0.9526], ["O", 0.6701, 0.6759, 0.7165], ["P", 0.4451, 0.2289, 0.7726], ["O", 0.0357, 0.2797, 0.6807], ["O", 0.4895, 0.466, 0.6375], ["O", 0.9622, 0.0271, 0.7914], ["O", 0.8658, 0.1684, 0.6395], ["P", 0.2706, 0.5793, 0.8031], ["O", 0.603, 0.649, 0.766], ["Ho", 0.6865, 0.0921, 0.7811], ["O", 0.7531, 0.5, 0.7759], ["O", 0.2129, 0.3833, 0.9621], ["O", 0.6938, 0.4137, 0.8251], ["O", 0.2299, 0.509, 0.774], ["O", 0.8879, 0.9058, 0.6346], ["O", 0.7323, 0.0089, 0.8191], ["O", 0.0734, 0.8882, 0.8083], ["Ho", 0.5875, 0.5588, 0.8074], ["O", 0.2871, 0.4004, 0.6875], ["Ho", 0.1962, 0.4169, 0.734], ["O", 0.5067, 0.9594, 0.6383], ["Ho", 0.7427, 0.357, 0.8714], ["O", 0.0905, 0.1928, 0.7494], ["O", 0.5868, 0.8337, 0.7381], ["P", 0.656, 0.971, 0.9494], ["O", 0.2142, 0.8397, 0.9636], ["P", 0.9605, 0.056, 0.7576], ["O", 0.4719, 0.522, 0.9619], ["O", 0.1975, 0.6933, 0.9206], ["Ho", 0.2793, 0.915, 0.8121], ["Ho", 0.7614, 0.8758, 0.8768], ["O", 0.4171, 0.2116, 0.6427], ["O", 0.8212, 0.7044, 0.9612], ["P", 0.0411, 0.6314, 0.7186], ["P", 0.9229, 0.8236, 0.9415], ["O", 0.7887, 0.1056, 0.9593], ["O", 0.9354, 0.4136, 0.6539], ["O", 0.0603, 0.7226, 0.7445], ["O", 0.9423, 0.926, 0.7428], ["O", 0.5783, 0.6771, 0.8972], ["O", 0.0588, 0.2368, 0.9146], ["O", 0.0082, 0.9576, 0.9597], ["O", 0.3291, 0.6979, 0.6375], ["O", 0.3361, 0.1914, 0.9569], ["O", 0.3278, 0.5292, 0.9207], ["O", 0.3399, 0.0338, 0.8516], ["P", 0.9628, 0.2402, 0.8917], ["P", 0.3784, 0.0685, 0.8826], ["O", 0.8767, 0.5544, 0.714], ["O", 0.431, 0.4179, 0.8848], ["O", 0.2923, 0.9891, 0.7202], ["O", 0.0237, 0.7708, 0.9288], ["P", 0.839, 0.8441, 0.6648], ["Ho", 0.6529, 0.9975, 0.7051], ["O", 0.7943, 0.2105, 0.6881], ["O", 0.0789, 0.349, 0.8687], ["O", 0.4646, 0.2254, 0.7388]]}, "definitions": "The barrier for holes is the channel's valence edge less the insulator's, and that for electrons is the insulator's conduction edge less the channel's. By our own rule, the glass's valence edge passes over one filled level for every 20 anions, which in oxides usually puts it 0.2 to 0.7 eV under the highest, and with nitrogen can put it further. Its conduction edge passes over up to as many empty levels that are spread over fewer than ten atoms.", "run_times": ["r²SCAN and HSE06 on the channel's crystal in our DFT code (4 atoms): 11 s on 16 vCPUs (Intel Xeon).", "melt, quench and vibrations of the glass with PET-MAD, 6 runs (105 atoms): 837 to 3,979 s each on 4 vCPUs (AMD EPYC, Intel Xeon).", "r²SCAN relaxation of the glass in our DFT code, 6 runs (105 atoms): 219 to 714 s each on 16 vCPUs (Intel Xeon).", "levels of the glass in our DFT code, once with HSE06 and twice with dielectric-dependent PBE0, 6 runs (105 atoms): 305 to 453 s each on 16 vCPUs (Intel Xeon).", "melt and quench of the insulator on the channel with PET-MAD, 10 runs (289 atoms): 990 to 1,743 s each on 16 vCPUs (AMD EPYC, Intel Xeon).", "r²SCAN relaxation of the stack in our DFT code, 10 runs (379 atoms): 553 to 1,644 s each on 16 vCPUs (Intel Xeon)."]}